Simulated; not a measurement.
{"formula": "Cr(NH3)2HP2O7·3H2O", "space_group": "P-1", "property": "Bader charges", "method": {"name": "r²SCAN+U+rVV10 (U = 1 eV on Cr), with Bader's analysis of the density", "program": "our DFT code", "known_error": "In our tests on over 100 crystals, our DFT code's and VASP's mean charges of an element differed by 0.01 e in the median, and by about 0.3 e at most, in perchlorates, where our DFT code's match a calculation with all the electrons."}, "notes": ["Sites are numbered by element in the order of the structure's list, and are given only where an element's atoms differ by 0.05 e or more.", "A Bader charge is not an oxidation state: in a salt it's usually smaller, and in an alloy it also counts how the atoms share the space.", "Our own script averages the atoms' charges, and gives any maximum of the density on a bond between two like atoms of a non-metal or metalloid to those atoms.", "The remaining notes are on the crystal's structure and ground state.", "In our tests on oxides, the gap in r²SCAN with a U missed measured ones by 0.5 eV on average, and was about as often too wide as too narrow.", "r²SCAN+U+rVV10 can choose the wrong magnetic order, or give one to a crystal that really has none."], "caution": "The crystal's structure or ground state is in some doubt; see the notes after the results.", "values": {"mean_charges_e": {"N": -1.2, "H": 0.56, "Cr": 1.91, "P": 3.87, "O": -1.45}, "charges_of_unlike_sites_e": {"H1": 0.46, "H2": 0.65, "H3": 0.63, "H4": 0.67, "H5": 0.43, "H6": 0.46, "H7": 0.63, "H8": 0.68, "H9": 0.45, "H10": 0.65, "H11": 0.42, "H12": 0.47, "H13": 0.66, "O1": -1.27, "O2": -1.5, "O3": -1.53, "O4": -1.5, "O5": -1.53, "O6": -1.26, "O7": -1.53, "O8": -1.27, "O9": -1.61, "O10": -1.5}, "mean_basin_volumes_Å3": {"N": 14.4, "H": 2.3, "Cr": 7.9, "P": 2.9, "O": 16.8}}, "structure": {"cell": {"a": 6.865, "b": 8.098, "c": 9.52, "alpha": 104.48, "beta": 100.36, "gamma": 101.82}, "sites": [["N", "2i", 0.1626, 0.4292, 0.3898], ["N", "2i", 0.3126, 0.2124, -0.0054], ["H", "2i", 0.0437, 0.3414, 0.4051], ["H", "2i", 0.0456, 0.6918, 0.0237], ["H", "2i", 0.1079, 0.2937, 0.7192], ["H", "2i", 0.1381, 0.729, 0.888], ["H", "2i", 0.1178, 0.5415, 0.3893], ["H", "2i", 0.2079, 0.0964, 0.9324], ["H", "2i", 0.2078, 0.211, 0.5931], ["H", "2i", 0.2217, 0.9286, 0.5041], ["H", "2i", 0.2795, 0.4648, 0.4833], ["H", "2i", 0.297, 0.646, 0.2021], ["H", "2i", 0.3204, 0.2959, 0.9308], ["H", "2i", 0.4513, 0.1826, 0.0134], ["H", "2i", 0.4749, 0.3878, 0.7597], ["Cr", "2i", 0.2462, 0.3197, 0.1964], ["P", "2i", 0.2189, 0.9646, 0.278], ["P", "2i", 0.3805, 0.8257, 0.7109], ["O", "2i", 0.0172, 0.6564, 0.9133], ["O", "2i", 0.1219, 0.0769, 0.1961], ["O", "2i", 0.1193, 0.7683, 0.2133], ["O", "2i", 0.2223, 0.0285, 0.4464], ["O", "2i", 0.212, 0.8048, 0.5757], ["O", "2i", 0.2289, 0.3142, 0.6787], ["O", "2i", 0.3148, 0.845, 0.8549], ["O", "2i", 0.3786, 0.5589, 0.1846], ["O", "2i", 0.4517, 0.9874, 0.2652], ["O", "2i", 0.5033, 0.3168, 0.3221]], "relaxed_in": "r²SCAN+U+rVV10 (U = 1 eV on Cr)", "starting_structure": "a calculated one from the Materials Project"}, "ground_state": {"method": "r²SCAN+U+rVV10", "program": "our DFT code", "energy_above_hull_meV_per_atom": 25, "magnetic_order": "antiferromagnetic", "kind_of_order_is_decided_in_this_method": false}, "notes_on_the_results": {"notes": ["The remaining notes are on the crystal's structure and ground state.", "The magnetic order is undecided, since the lowest states are too close to rank with confidence.", "The gap depends on the order: in r²SCAN+U+rVV10 and on the same k-points, another state, with a net moment of 3.0 μB per formula unit, has a gap that is 0.07 eV narrower."]}, "run_times": {"this_property": ["Our DFT code, r²SCAN+U+rVV10 single point with Bader charges (56 atoms, 96 k-points, spin-polarised): 4.2 min on 16 vCPUs (Intel Xeon)."]}}